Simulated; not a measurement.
{"formula": "RbY(SeO3)2", "space_group": "Pnma", "property": "electronic permittivity and Born charges", "method": {"name": "HSE06 perturbation theory, with the ions held, on the structure from r²SCAN", "program": "dft", "known_error": "In our tests of HSE06 on 19 crystals without moments, the electronic permittivity was typically 2% from the measured one, and at worst 35% too low."}, "notes": ["The indices and the reflectance, at normal incidence, hold well below the gap and above the vibrations, and the polarisability is by Clausius and Mossotti's relation. A single permittivity is a mean over directions, and the single index and the reflectance follow from the mean electronic permittivity. The principal indices are listed lowest first, and the birefringence is their spread.", "Tensors have x along a and y in the plane of a and b, and a Born tensor is that of the atom at its site's listed position, with a row for each direction of the field. An element's sites are numbered in the structure's order.", "The structure's stability wasn't tested in HSE06.", "The remaining notes are on the crystal's structure and ground state.", "The gap in r²SCAN is typically 20 to 30% too narrow, by our tests."], "values": {"electronic_permittivity": 2.83, "refractive_index": 1.68, "principal_refractive_indices": [1.636, 1.668, 1.738], "birefringence": 0.102, "reflectance_below_the_gap": 0.065, "electronic_polarisability_Å3_per_formula_unit": 15.9, "electronic_permittivity_tensor": [[2.68, 0, 0], [0, 3.02, 0], [0, 0, 2.78]], "born_charges_e": [{"site": "Rb", "mean": 1.27, "tensor": [[1.25, 0, -0.01], [0, 1.28, 0], [0, 0, 1.29]]}, {"site": "Y", "mean": 4.18, "tensor": [[3.86, 0, -0.37], [0, 4.65, 0], [-0.28, 0, 4.03]]}, {"site": "Se1", "mean": 2.61, "tensor": [[2.57, 0, -0.82], [0, 3.13, 0], [-1.01, 0, 2.13]]}, {"site": "Se2", "mean": 2.48, "tensor": [[1.61, 0, -0.5], [0, 3.09, 0], [-0.03, 0, 2.73]]}, {"site": "O1", "mean": -1.87, "tensor": [[-2.49, 0, 0.83], [0, -1.1, 0], [1.44, 0, -2.02]]}, {"site": "O2", "mean": -1.61, "tensor": [[-1.13, 0, 0.58], [0, -0.94, 0], [-0.2, 0, -2.77]]}, {"site": "O3", "mean": -1.78, "tensor": [[-1.56, -0.6, 0], [-1.18, -2.5, -0.18], [-0.22, -0.31, -1.27]]}, {"site": "O4", "mean": -1.76, "tensor": [[-1.28, -0.55, 0.37], [-0.34, -2.57, 1.18], [0.15, 0.71, -1.43]]}]}, "structure": {"cell": {"a": 13.838, "b": 5.78, "c": 8.812}, "sites": [["Rb", "4c", 0.1265, 0.25, 0.009], ["Y", "4c", 0.399, 0.25, 0.1904], ["Se", "4c", 0.2028, 0.25, 0.4824], ["Se", "4c", 0.4379, 0.25, 0.7856], ["O", "4c", 0.3191, 0.25, 0.4172], ["O", "4c", 0.4749, 0.25, 0.9677], ["O", "8d", -0.0001, 0.5216, 0.2122], ["O", "8d", 0.205, 0.0211, 0.6029]], "relaxed_in": "r²SCAN", "starting_structure": "a measured one from the Crystallography Open Database"}, "ground_state": {"method": "r²SCAN", "program": "dft", "energy_above_hull_meV_per_atom": 0, "magnetic_order": "none"}, "run_times": {"this_property": ["HSE06 single point (40 atoms, 4 k-points): 34 s on 16 vCPUs (Intel Xeon).", "HSE06 DFPT permittivity and Born charges with their ground state (40 atoms, 4 k-points, further k-points of its own for the field's response): 6.0 min on 16 vCPUs (Intel Xeon).", "Together these used 1.8 vCPU-hours."]}}